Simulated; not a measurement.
{"formula": "Sr2Ag3Al4Si", "space_group": "P-4m2", "property": "relaxed structure and formation energy", "method": {"name": "r²SCAN", "program": "dft", "known_error": "On alloys and other crystals with few anions or none in our tests, it missed measured formation enthalpies by 0.05 eV per atom and volumes by 1.5% on average. Its competing phases and elements may have used any of our builds. Put on one zero, their energies agreed within 0.13 meV per atom in nine of ten, but about one magnetic run in fifty ended in another state."}, "notes": ["A learned potential took the relaxation's first steps, and DFT finished it. No distortion of lower symmetry was looked for, except any that an order of spins or orbitals brings, so the crystal may be unstable against one.", "The hull is built from a list of measured and predicted phases of these elements, in the same method. Most of those were relaxed by a learned potential and then loosely by DFT, which in a few left the potential's cell as it was.", "In our tests the cohesive energies of 22 transition metals missed by 0.4 eV per atom on average, and a compound carries its elements' errors in proportion.", "The states at the Fermi level are averaged over about 0.1 eV.", "A label such as Ag1 counts that element's sites, in the structure's order.", "The formation energy is relative to fcc Sr (ferromagnetic in r²SCAN, unlike the real metal; the moments lower that metal by about 8 meV per Sr atom), fcc Ag, fcc Al and diamond Si.", "Our list of phases has no other structure of this formula, so none was compared."], "values": {"formation_energy_eV_per_atom": -0.259, "energy_above_hull_meV_per_atom": 88, "cohesive_energy_eV_per_atom": 3.38, "band_gap_eV": 0.0, "states_at_fermi_level_per_eV_per_atom": 0.42, "unenhanced_sommerfeld_coefficient_mJ_per_K2_per_mol_of_atoms": 0.99, "density_g_per_cm3": 4.91, "volume_Å3_per_atom": 21.46, "magnetic_order": "none", "dimensions_of_bonding": 3, "is_polar": false, "nearest_neighbours_Å": {"Ag–Al": 2.63, "Al–Si": 2.63, "Sr–Ag": 3.35}, "neighbours": {"Sr": "6 Ag (4 at 3.35 and 2 at 3.54 Å), 8 Al (4 at 3.36 and 4 at 3.58 Å) and 2 Si at 3.54 Å", "Ag1": "4 Al at 2.63 Å, 4 Si at 3.09 Å and 4 Sr at 3.54 Å [distorted cuboctahedron]", "Ag2": "5 Al (1 at 2.63 and 4 at 2.67 Å) and 4 Sr at 3.35 Å", "Al1 and Al2": "4 Ag at 2.67 Å, 4 Al at 3.09 Å and 4 Sr at 3.58 Å [distorted cuboctahedron]", "Al3": "3 Ag at 2.63 Å, 2 Si at 2.63 Å and 4 Sr at 3.36 Å", "Si": "4 Al at 2.63 Å, 4 Ag at 3.09 Å and 4 Sr at 3.54 Å [distorted cuboctahedron]"}, "lowest_mixture_of_other_formulas": [{"formula": "SrAg2Al3", "space_group": "P6/mmm", "share_of_atoms": 0.8, "formation_energy_eV_per_atom": -0.302, "structure_is_from": "Alexandria"}, {"formula": "Sr2AgSi3", "space_group": "Fmmm", "share_of_atoms": 0.2, "formation_energy_eV_per_atom": -0.532, "structure_is_by_analogy": true}], "energy_above_that_mixture_meV_per_atom": 88}, "structure": {"cell": {"a": 4.365, "c": 11.263}, "sites": [["Sr", "2g", 0, 0.5, 0.2478], ["Ag", "1a", 0, 0, 0], ["Ag", "2g", 0, 0.5, 0.6361], ["Al", "1c", 0.5, 0.5, 0.5], ["Al", "1d", 0, 0, 0.5], ["Al", "2g", 0, 0.5, 0.8695], ["Si", "1b", 0.5, 0.5, 0]], "relaxed_in": "r²SCAN", "before_relaxation": {"source": "a calculated one from the Alexandria database", "space_group": "P-4m2", "cell": {"a": 4.401, "c": 11.273}, "sites": [["Sr", "2g", 0, 0.5, 0.2452], ["Ag", "1a", 0, 0, 0], ["Ag", "2g", 0, 0.5, 0.6365], ["Al", "1c", 0.5, 0.5, 0.5], ["Al", "1d", 0, 0, 0.5], ["Al", "2g", 0, 0.5, 0.8702], ["Si", "1b", 0.5, 0.5, 0]]}}, "notes_on_the_results": {"notes": ["No lower state came from starting with parallel or opposed spins."]}, "run_times": {"relaxation_and_ground_state": ["The learned potential PET-MAD, first guess at the structure, which DFT may not use (10 atoms): 13 s on 4 vCPUs (AMD EPYC).", "r²SCAN single point, 11 runs: from 6 s (10 atoms, 144 k-points, light settings) to 21 s (20 atoms, 72 k-points, spin-polarised, light settings) on 4 vCPUs (AMD EPYC), summing to 2.4 min.", "r²SCAN single point (20 atoms, 72 k-points, spin-polarised, light settings): 28 s on 16 vCPUs (AMD EPYC).", "r²SCAN relaxation, 2 runs (10 atoms, 5 steps): 8 s (196 k-points) and 15 s (384 k-points) on 16 vCPUs (AMD EPYC).", "r²SCAN single point with band energies (10 atoms, 200 k-points, bands at 121 k-points): 12 s on 16 vCPUs (AMD EPYC).", "Together these used 27 vCPU-minutes."]}}